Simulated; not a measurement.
{"formula": "V2O3(SO4)2", "space_group": "P2_1/c", "property": "electric field gradients and quadrupole couplings", "method": {"name": "r²SCAN", "program": "dft", "known_error": "In our tests on 74 crystals, 83 quadrupole couplings of various elements lay typically 10% from the measured ones, and within 25% four times in five, though small ones can be far off."}, "notes": ["The gradients are for atoms at rest. Vzz is the tensor's principal value of largest size. A coupling is the size of eQVzz/h, for the isotope's tabulated quadrupole moment Q (Stone, IAEA, INDC(NDS)-0833, 2021). A site's number counts its element's sites in the structure's order.", "The remaining notes are on the crystal's structure and ground state.", "In our tests on thirteen oxides of pentavalent V, the gap in r²SCAN was from 13% narrower than the measured one to 30% wider, and more often wider."], "caution": "Some of these results are doubtful; see the notes after them.", "values": {"sites": {"V1": {"Vzz_1e21_V_per_m2": 4.75, "asymmetry": 0.84, "Vzz_axis": "at 83° to its shortest bond (to O)", "isotope": "51V", "quadrupole_coupling_size_MHz": 5.97, "highest_NQR_line_MHz": 1.18}, "V2": {"Vzz_1e21_V_per_m2": 4.9, "asymmetry": 0.8, "Vzz_axis": "at 87° to its shortest bond (to O)", "isotope": "51V", "quadrupole_coupling_size_MHz": 6.16, "highest_NQR_line_MHz": 1.23}, "S1": {"Vzz_1e21_V_per_m2": -2.03, "asymmetry": 0.74, "isotope": "33S", "quadrupole_coupling_size_MHz": 3.41, "highest_NQR_line_MHz": 1.85}, "S2": {"Vzz_1e21_V_per_m2": -2.12, "asymmetry": 0.46, "isotope": "33S", "quadrupole_coupling_size_MHz": 3.56, "highest_NQR_line_MHz": 1.84}, "O1": {"Vzz_1e21_V_per_m2": 12.7, "asymmetry": 0.15, "isotope": "17O", "quadrupole_coupling_size_MHz": 7.85, "highest_NQR_line_MHz": 2.35}, "O2": {"Vzz_1e21_V_per_m2": 14.4, "asymmetry": 0.09, "isotope": "17O", "quadrupole_coupling_size_MHz": 8.92, "highest_NQR_line_MHz": 2.67}, "O3": {"Vzz_1e21_V_per_m2": 14.6, "asymmetry": 0.15, "isotope": "17O", "quadrupole_coupling_size_MHz": 9.05, "highest_NQR_line_MHz": 2.7}, "O4": {"Vzz_1e21_V_per_m2": 14.2, "asymmetry": 0.31, "isotope": "17O", "quadrupole_coupling_size_MHz": 8.79, "highest_NQR_line_MHz": 2.59}, "O5": {"Vzz_1e21_V_per_m2": 14.2, "asymmetry": 0.35, "isotope": "17O", "quadrupole_coupling_size_MHz": 8.76, "highest_NQR_line_MHz": 2.57}, "O6": {"Vzz_1e21_V_per_m2": -3.52, "asymmetry": 0.29, "isotope": "17O", "quadrupole_coupling_size_MHz": 2.18, "highest_NQR_line_MHz": 0.644}, "O7": {"Vzz_1e21_V_per_m2": 2.86, "asymmetry": 0.59, "isotope": "17O", "quadrupole_coupling_size_MHz": 1.77, "highest_NQR_line_MHz": 0.501}, "O8": {"Vzz_1e21_V_per_m2": -3.01, "asymmetry": 0.35, "isotope": "17O", "quadrupole_coupling_size_MHz": 1.86, "highest_NQR_line_MHz": 0.546}, "O9": {"Vzz_1e21_V_per_m2": 13.9, "asymmetry": 0.21, "isotope": "17O", "quadrupole_coupling_size_MHz": 8.61, "highest_NQR_line_MHz": 2.56}, "O10": {"Vzz_1e21_V_per_m2": 12.8, "asymmetry": 0.16, "isotope": "17O", "quadrupole_coupling_size_MHz": 7.92, "highest_NQR_line_MHz": 2.37}, "O11": {"Vzz_1e21_V_per_m2": 14.6, "asymmetry": 0.23, "isotope": "17O", "quadrupole_coupling_size_MHz": 9.06, "highest_NQR_line_MHz": 2.69}}}, "structure": {"cell": {"a": 9.889, "b": 9.01, "c": 9.525, "beta": 105.18}, "sites": [["V", "4e", 0.1689, 0.1292, 0.3582], ["V", "4e", 0.3221, 0.6253, 0.1219], ["S", "4e", 0.0265, 0.7146, 0.927], ["S", "4e", 0.3971, 0.5755, 0.7889], ["O", "4e", 0.0034, 0.5716, 0.8562], ["O", "4e", 0.025, 0.1598, 0.174], ["O", "4e", 0.042, 0.2297, 0.4518], ["O", "4e", 0.1785, 0.7448, 0.9897], ["O", "4e", 0.2507, 0.5153, 0.7484], ["O", "4e", 0.254, 0.6089, 0.2506], ["O", "4e", 0.2586, 0.0374, 0.5207], ["O", "4e", 0.2673, 0.2373, 0.8543], ["O", "4e", 0.409, 0.6773, 0.6701], ["O", "4e", 0.4307, 0.6481, 0.9292], ["O", "4e", 0.4923, 0.0506, 0.2834]], "relaxed_in": "r²SCAN", "starting_structure": "a measured one from the Crystallography Open Database"}, "ground_state": {"method": "r²SCAN", "program": "dft", "energy_above_hull_meV_per_atom": 0, "magnetic_order": "none"}, "notes_on_the_results": {"notes": ["By Löwdin's projections, V1's d orbitals hold 3.19 electrons, and dxy + dx²−y² − (dxz + dyz)/2 − dz² is +0.23, with z along the axis of Vzz; V2's d orbitals hold 3.19 electrons, and dxy + dx²−y² − (dxz + dyz)/2 − dz² is +0.24, with z along the axis of Vzz. These counts move charge from anions to cations, so they compare only between sites with like neighbours, and to about 0.03 electron. A positive imbalance makes Vzz more positive, but uneven p orbitals, which aren't counted, often outweigh it.", "Where the asymmetry is near 1, Vzz's sign and axis say little."]}, "run_times": {"this_property": ["r²SCAN single point with electric field gradients (60 atoms, 48 k-points): 38 s on 16 vCPUs (AMD EPYC).", "r²SCAN single point (60 atoms, 48 k-points): 56 s on 16 vCPUs (AMD EPYC).", "Together these used 25 vCPU-minutes."]}}